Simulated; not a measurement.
{"formula": "BaMgSbH", "space_group": "P3m1", "property": "band gap", "method": {"name": "HSE06, without phonons or spin–orbit coupling, but for the values that name the coupling", "program": "dft", "known_error": "In our tests on 150 semiconductors to which it gave 1 to 4 eV, HSE06 missed the measured gap by 0.3 eV on average, and was up to about 1 eV too narrow in ionic ones."}, "notes": ["HSE06's band edges were sought on its k-mesh, at points where the ground state's bands lie at or near their edges, and where its own levels pointed to a narrower gap. So a place that symmetry doesn't fix is usually taken from those bands, and is only rough.", "The change that spin–orbit coupling makes to the gap is from HSE06 made self-consistent with it.", "In our tests on 16 gaps under 4 eV, HSE06 with the coupling was 0.2 eV narrower than measured on average, and it can be 1 eV narrower in an ionic crystal.", "Coordinates of k are in the reciprocal axes of the conventional cell."], "structure": {"cell": {"a": 4.75, "c": 5.181}, "sites": [["Ba", "1a", 0, 0, 0], ["Mg", "1b", "1/3", "2/3", 0.4429], ["Sb", "1c", "2/3", "1/3", 0.5404], ["H", "1b", "1/3", "2/3", 0.0746]], "relaxed_in": "r²SCAN+rVV10", "starting_structure": "a calculated one, made by putting other elements into a structure from the Materials Project or the Crystallography Open Database and relaxing it with the learned potential PET-OMat"}, "values": {"band_gap_eV": 2.26, "gap_type": "indirect", "valence_top_at": "A", "conduction_bottom_at": "near k = (0.44, 0, 0.21)", "least_direct_gap_eV": 2.74, "least_direct_gap_at": "Γ", "band_gap_with_spin_orbit_eV": 2.15, "least_direct_gap_with_spin_orbit_eV": 2.57}, "ground_state": {"method": "r²SCAN+rVV10", "program": "dft", "energy_above_hull_meV_per_atom": 0, "band_gap_eV": 2.03, "band_gap_with_spin_orbit_eV": 1.94, "magnetic_order": "none"}, "run_times": {"this_property": ["HSE06 single point with band energies, 2 runs (4 atoms): 4 s (48 k-points, bands at 1 k-point) and 7 s (5×5×5 k-mesh, bands at 5 k-points) on 16 vCPUs (AMD EPYC).", "HSE06+SOC single point with band energies (4 atoms, 48 k-points, bands at 1 k-point): 38 s on 16 vCPUs (Intel Xeon).", "Together these used 13 vCPU-minutes."]}}